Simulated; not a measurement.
{"formula": "Rb2ICl", "space_group": "R-3m", "property": "electric field gradients and quadrupole couplings", "method": {"name": "r²SCAN+rVV10", "program": "dft", "known_error": "In our tests on 74 crystals, 83 quadrupole couplings of various elements lay typically 10% from the measured ones, and within 25% four times in five, though small ones can be far off."}, "notes": ["The gradients are for atoms at rest. Vzz is the tensor's principal value of largest size. A coupling is the size of eQVzz/h, for the isotope's tabulated quadrupole moment Q (Stone, IAEA, INDC(NDS)-0833, 2021).", "Spin–orbit coupling is left out, which can move the gradients at and beside I. In our tests it moved some heavy elements' by next to nothing, and Bi's in Bi₂Se₃ by over half.", "The remaining notes are on the crystal's structure and ground state.", "The gap of a halide in r²SCAN+rVV10 is typically 25 to 35% too narrow, by our tests.", "With spin–orbit coupling a gap in r²SCAN+rVV10 is usually too narrow, so it needn't be nearer the real one than the gap without."], "structure": {"cell": {"a": 4.88, "c": 24.054}, "sites": [["Rb", "6c", 0, 0, 0.24], ["I", "3a", 0, 0, 0], ["Cl", "3b", 0, 0, 0.5]], "relaxed_in": "r²SCAN+rVV10", "starting_structure": "a calculated one from the Alexandria database"}, "values": {"sites": {"Rb": {"Vzz_1e21_V_per_m2": 0.28, "asymmetry": 0.0, "isotope": "87Rb", "quadrupole_coupling_size_MHz": 0.905, "highest_NQR_line_MHz": 0.452}, "I": {"Vzz_1e21_V_per_m2": 4.42, "asymmetry": 0.0, "isotope": "127I", "quadrupole_coupling_size_MHz": 73.6, "highest_NQR_line_MHz": 22.1}, "Cl": {"Vzz_1e21_V_per_m2": -0.88, "asymmetry": 0.0, "Vzz_axis": "along c", "isotope": "35Cl", "quadrupole_coupling_size_MHz": 1.75, "highest_NQR_line_MHz": 0.873}}}, "ground_state": {"method": "r²SCAN+rVV10", "program": "dft", "energy_above_hull_meV_per_atom": 16, "magnetic_order": "none"}, "notes_on_the_results": {"notes": ["By Löwdin's projections, Cl's p orbital along the axis of Vzz holds 1.95 electrons, and the two across it 1.94 each on average. These counts move charge from anions to cations, so they compare only between sites with like neighbours, and to about 0.03 electron. In our tests an imbalance of under 0.2 electron followed the gradient poorly."]}, "run_times": {"this_property": ["r²SCAN+rVV10 single point with electric field gradients (4 atoms, 256 k-points): 11 s on 4 vCPUs (Intel Xeon).", "r²SCAN+rVV10 single point (4 atoms, 256 k-points): 13 s on 4 vCPUs (Intel Xeon).", "Together these used 96 vCPU-seconds."]}}